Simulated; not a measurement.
{"formula": "K2CoSnO4", "space_group": "I-4", "property": "magnetic ground state among collinear orders", "method": {"name": "r²SCAN+U (U = 2.3 eV on Co)", "program": "dft", "known_error": "On oxides and halides with a U in our tests, it told rightly whether a magnet has a net moment or is an antiferromagnet in 158 of 184, missed measured ordered moments by 0.3 μB on average, and gave an order to 10 of 11 that really have none. Its competing phases and elements may have used any of our builds. Put on one zero, their energies agreed within 0.13 meV per atom in nine of ten, but about one magnetic run in fifty ended in another state."}, "notes": ["The moments are spins alone, and a site's is that within a sphere whose radius is about 0.4 of its atom's shortest bond.", "The values with spin–orbit coupling rest on a further run, with no atom moved and the spins started along c. All the others leave it out.", "In our tests on oxides, the gap in r²SCAN with a U missed measured ones by 0.5 eV on average, and was about as often too wide as too narrow."], "caution": "Some of these results are doubtful; see the notes after them.", "structure": {"cell": {"a": 5.931, "c": 7.477}, "sites": [["K", "2a", 0, 0, 0], ["K", "2c", 0, 0.5, 0.25], ["Co", "2b", 0, 0, 0.5], ["Sn", "2d", 0, 0.5, 0.75], ["O", "8g", 0.151, 0.2601, 0.6136]], "relaxed_in": "r²SCAN+U (U = 2.3 eV on Co)", "starting_structure": "a calculated one from the Alexandria database"}, "values": {"magnetic_order": "ferromagnetic", "kind_of_order_is_decided_in_this_method": true, "net_moment_μB_per_formula_unit": 3.0, "magnetisation_T": 0.27, "site_moments_μB": {"Co": 2.5, "O": 0.05}, "with_spin_orbit": {"sizes_of_spin_moments_μB": {"Co": 2.5}, "net_spin_moment_μB_per_formula_unit": 3.0}, "without_it_on_the_same_k_points": {"sizes_of_spin_moments_μB": {"Co": 2.5}, "net_spin_moment_μB_per_formula_unit": 3.0}, "list_of_orders": [{"order": "parallel spins", "energy_meV_per_magnetic_atom": 0}, {"order": "spins opposed in half of the Co–Co pairs at 5.62 Å, none at 5.93 Å and all at 7.48 Å", "energy_meV_per_magnetic_atom": 1.0}, {"order": "spins opposed in half of the Co–Co pairs at 5.62 Å, half at 5.93 Å and all at 7.48 Å", "energy_meV_per_magnetic_atom": 1.0}, {"order": "spins opposed in half of the Co–Co pairs at 5.62 Å, all at 5.93 Å and none at 7.48 Å", "energy_meV_per_magnetic_atom": 1.1}, {"order": "spins opposed in all of the Co–Co pairs at 5.62 Å, none at 5.93 Å and none at 7.48 Å", "energy_meV_per_magnetic_atom": 2.0}]}, "ground_state": {"method": "r²SCAN+U", "program": "dft", "energy_above_hull_meV_per_atom": 46}, "notes_on_the_results": {"notes": ["By their coarse meshes of k-points, the list's energies can be several meV off.", "The crystal lies 46 meV per atom above another structure of this formula, one from our own calculations in space group C2/m.", "This is the lowest state found from seven collinear starts. The list's distances and energies, per Co, are from rougher runs with fewer k-points, on the structure relaxed from parallel spins. With the full k-points, and relaxed only where that promised a gain, the best other state of short period (spins opposed in half of the pairs at 5.62 Å, half at 5.93 Å and all at 7.48 Å) lies 1.0 meV per Co higher. An order that turns over less often, as with two layers up and two down, or unevenly, as with one spin in four, lies closer to parallel spins, at +1.0 meV per Co with the full k-points, but isn't counted as the best other state. The list leaves out further states, from +1.1 up.", "The electrons with a U may settle in several states, and this is the lowest that a search found in this cell."]}}